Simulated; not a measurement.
{"formula": "Dy3NTe3", "space_group": "P2_1/c", "property": "electric field gradients and quadrupole couplings", "method": {"name": "r²SCAN+rVV10", "program": "our DFT code", "known_error": "In our tests on 74 crystals, 83 quadrupole couplings of various elements lay typically 10% from the measured ones, and within 25% four times in five, though small ones can be far off."}, "notes": ["The gradients are for atoms at rest. Vzz is the tensor's principal value of largest size. A coupling is the size of eQVzz/h, for the isotope's tabulated quadrupole moment Q (Stone, IAEA, INDC(NDS)-0833, 2021). A site's number counts its element's sites in the structure's order.", "Spin–orbit coupling is left out, which can move the gradients at and beside Te. In our tests it moved some heavy elements' by next to nothing, and Bi's in Bi₂Se₃ by over half.", "Any hyperfine field from the 4f moments of Dy is left out.", "The remaining notes are on the crystal's structure and ground state.", "Dy is calculated as trivalent, with its 4f electrons held in the core, so their moment and levels are left out. Its PAW file is pslibrary's, regenerated with an added f projector that was set by agreement with VASP.", "The gap in r²SCAN+rVV10 is typically 20 to 30% too narrow, by our tests.", "With spin–orbit coupling a gap in r²SCAN+rVV10 is usually too narrow, so it needn't be nearer the real one than the gap without.", "The ground state's values with spin–orbit coupling are our DFT code's without it, plus the changes that VASP finds in r²SCAN, since our DFT code can't add it with our PAW files that hold 4f electrons in the core."], "caution": "Some of these results are doubtful; see the notes after them.", "values": {"sites": {"Dy1": {"Vzz_1e21_V_per_m2": null}, "Dy2": {"Vzz_1e21_V_per_m2": null}, "Dy3": {"Vzz_1e21_V_per_m2": null}, "N": {"Vzz_1e21_V_per_m2": 0.88, "asymmetry": 0.32, "Vzz_axis": "at 81° to its shortest bond (to Dy)", "isotope": "14N", "quadrupole_coupling_size_MHz": 0.437, "highest_NQR_line_MHz": 0.363}, "Te1": {"Vzz_1e21_V_per_m2": 4.1, "asymmetry": 0.56}, "Te2": {"Vzz_1e21_V_per_m2": -3.72, "asymmetry": 0.57}, "Te3": {"Vzz_1e21_V_per_m2": -9.47, "asymmetry": 0.25}}}, "structure": {"cell": {"a": 8.056, "b": 11.887, "c": 8.602, "beta": 109.09}, "sites": [["Dy", "4e", 0.1021, 0.0229, 0.3612], ["Dy", "4e", 0.2676, 0.7094, 0.1555], ["Dy", "4e", 0.3403, 0.0885, 0.7952], ["N", "4e", 0.1736, 0.5347, 0.1237], ["Te", "4e", 0.0079, 0.234, 0.6873], ["Te", "4e", 0.2745, 0.5196, 0.5841], ["Te", "4e", 0.4537, 0.1901, 0.5162]], "relaxed_in": "r²SCAN+rVV10", "starting_structure": "a calculated one from the Materials Project"}, "ground_state": {"method": "r²SCAN+rVV10", "program": "our DFT code", "energy_above_hull_meV_per_atom": 0, "magnetic_order_without_4f_moments": "none"}, "notes_on_the_results": {"notes": ["In 10²¹ V/m², Vzz comes out as +20.7 (asymmetry 0.98) at Dy1, −22.9 (asymmetry 0.50) at Dy2 and −19.1 (asymmetry 0.15) at Dy3. That isn't given as a value, since the 4f electrons are frozen as a round shell, which leaves out their own gradient.", "By Löwdin's projections, N's p orbital along the axis of Vzz holds 1.39 electrons, and the two across it 1.41 each on average. These counts move charge from anions to cations, so they compare only between sites with like neighbours, and to about 0.03 electron. In our tests an imbalance of under 0.2 electron followed the gradient poorly.", "Where the asymmetry is near 1, Vzz's sign and axis say little.", "The remaining notes are on the crystal's structure and ground state.", "Learned potentials relaxed some other structures of this formula and put them higher, and DFT didn't calculate them, so one may still be lower.", "The ground state's band edges weren't searched for again with spin–orbit coupling, so its gap with that may be too wide."]}, "run_times": {"this_property": ["Our DFT code, r²SCAN+rVV10 single point with electric field gradients (28 atoms, 48 k-points): 28 s on 16 vCPUs (AMD EPYC).", "Our DFT code, r²SCAN+rVV10 single point (28 atoms, 48 k-points): 62 s on 16 vCPUs (Intel Xeon).", "Together these used 24 vCPU-minutes."]}}